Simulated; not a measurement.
{"formula": "SrTiO3", "space_group": "Pm-3m", "property": "a dopant's or impurity's charge states, levels and formation energy", "of": {"defect": "Y on Ti's site"}, "series": ["Guests on Ti's site in SrTiO3 (Pm-3m)", "Y on Ti's site in different crystals"], "results": {"r²SCAN": {"method": {"name": "r²SCAN supercell at one k-point, searched from several starting structures in PBEsol, corrected for its size, and set against HSE06's band edges, with the energies of the states that are stable or nearly so from a larger supercell of 130 atoms", "program": "VASP 6.6.1 for the supercells and the alignment of the band edges, and our DFT code for the host's permittivities, gap in HSE06 and competing phases, with our own scripts for the search, the relaxations and the size correction", "known_error": "As it's run here, 23 levels of single acceptors were 0.20 eV from measured ones on average, or 48% of their mean depth, and mostly too deep. It gave no value for 1 more, which may be the harder ones. The tests of the method as it's run here weren't blind: the calculation, and our rules for which values count, were refined after results on those cases had been seen, though nothing was fitted to them. With earlier builds and no larger supercell, a blind test missed our pass mark on 15 acceptors, whose depths were 0.20 eV from measured ones on average (75% of the mean depth), and mostly too large. Formation energies were checked only for 8 interstitial 3d metals in Si, and were 0.43 eV (16%) from measured ones on average, and mostly too low.", "formation_energies": "They are VASP's, all raised by 0.05 eV, which is our DFT code's difference from it on single points at a charge of −1, each with its own elements. That is because VASP's PAW files here are lighter."}, "values": {"host_band_gap_in_HSE06_eV": 3.33, "stable_charges": [1, -1], "transition_levels": [{"charges": "+1/-1", "above_valence_band_eV": 0.51, "below_conduction_band_eV": 2.83}], "formation_energy_with_fermi_level_at_valence_band_top_eV": {"+1": 1.88, "-1": 2.89}, "formation_energy_with_fermi_level_in_mid_gap_eV": 1.23, "growth_for_these_energies": {"favours_the_defect": "most", "chemical_potentials_from_elements_at_0_K_eV": {"Y": -8.04, "Ti": -8.87}, "in_equilibrium_with": ["O₂ gas at 1000 K and 1 bar", "solid Sr₄Ti₃O₁₀ from the Materials Project", "solid Y₂O₃ from the Materials Project"]}, "further_charges_may_be_stable": true}, "bader_charges": {"method": "Bader's partition of r²SCAN's density in our DFT code, on VASP's structures and spins, in units of e. They are usually much smaller than formal charges.", "by_the_cell's_charge": {"+1": {"guest": 2.18, "atom_that_it_replaces": 2.34, "nearest_neighbours": [{"element": "O", "count": 6, "mean_charge": -1.24, "in_the_perfect_crystal": -1.32}]}, "−1": {"guest": 2.16, "atom_that_it_replaces": 2.34, "nearest_neighbours": [{"element": "O", "count": 6, "mean_charge": -1.34, "in_the_perfect_crystal": -1.32}]}}}, "second_code": {"method": "Our DFT code repeated the stable states in r²SCAN as single points on VASP's structures and spins, with its own PAW files and its own energies of the elements. It then searched each for a lower electronic state, with the spin free and the atoms held. The structures, the band edges, any change in a larger supercell and any hydrogen-like estimate are taken from the first calculation, so those aren't checked.", "levels_above_valence_band": {"(+1/−1)": {"VASP_eV": 0.51, "dft_eV": 0.54, "difference_as_percent_of_the_gap": 1.2}}, "formation_energy_from_the_elements_in_mid_gap": {"VASP_eV": 2.01, "dft_eV": 2.06, "difference_as_percent": 2.3}, "search_by_charge": {"+1": "It found no state more than 0.05 eV lower.", "−1": "It found no state more than 0.05 eV lower."}}}, "HSE06": {"method": {"name": "HSE06 supercell at one k-point, with the atoms relaxed from where r²SCAN left them after a search in PBEsol, and corrected for its size, with r²SCAN's changes of energy in a larger supercell of 130 atoms", "program": "Our DFT code, after the semilocal runs in VASP 6.6.1, with our own scripts for the search, the relaxations and the size correction", "known_error": "As it's run here, 22 levels of single acceptors were 0.12 eV from measured ones on average, or 29% of their mean depth. It gave no value for 2 more, which may be the harder ones. The tests of the method as it's run here weren't blind: the calculation, and our rules for which values count, were refined after results on those cases had been seen, though nothing was fitted to them."}, "values": {"host_band_gap_eV": 3.33, "stable_charges": [1, -1], "transition_levels": [{"charges": "+1/-1", "above_valence_band_eV": 0.61, "below_conduction_band_eV": 2.72}], "further_charges_may_be_stable": true}}, "DD-RSH-CAM": {"method": {"name": "DD-RSH-CAM supercell at one k-point, with the atoms relaxed from where r²SCAN left them after a search in PBEsol, and corrected for its size, with r²SCAN's changes of energy in a larger supercell of 130 atoms", "program": "Our DFT code, after the semilocal runs in VASP 6.6.1, with our own scripts for the search, the relaxations and the size correction", "known_error": "As it's run here, 20 levels of single acceptors were 0.53 eV from measured ones on average, or 122% of their mean depth, and mostly too deep. We count that as a miss. It gave no value for 4 more, which may be the harder ones. The tests of the method as it's run here weren't blind: the calculation, and our rules for which values count, were refined after results on those cases had been seen, though nothing was fitted to them."}, "values": {"host_band_gap_eV": 4.27, "stable_charges": [1, -1], "transition_levels": [{"charges": "+1/-1", "rests_on": "a bond between the host's own O atoms, which the guest hardly binds or doesn't bind, in the structure that was found", "above_valence_band_eV": 1.11, "below_conduction_band_eV": 3.15}], "further_charges_may_be_stable": true}}}, "agreement": "The functionals r²SCAN, HSE06 and DD-RSH-CAM agree that this defect can turn positive (a donor level) or negative (an acceptor level), and that it is stable at a charge of +1 and −1. A level counts here however deep it is, and needn't dope the crystal. Further charges may be stable in each. The one level that can be compared is (+1/−1): r²SCAN, HSE06 and DD-RSH-CAM put it 15%, 18% and 26% of the way up their gaps, and differ by 11% of the gap. These results aren't independent: the hybrids start from r²SCAN's structures and spins, or from each other's, and try no other charge, and r²SCAN takes HSE06's band edges.", "formation_energy_from_the_elements_in_mid_gap": {"about": "The guest comes from its element at 0 K, and any atom that it replaces returns to its own, so no compound limits their chemical potentials. The Fermi level is in the middle of HSE06's gap, and each method has its own lowest charge there. The elements have r²SCAN's structures and magnetic orders in each method, but for weak moments and moves worth under 0.05 eV, and any change that r²SCAN found in a larger supercell is added in each. Unless it's noted otherwise, the r²SCAN and rev-vdW-DF2 values are VASP's, shifted by our DFT code's difference from it on single points in r²SCAN. The HSE06 value comes from the same code and supercells as its levels, with no dispersion forces. The rev-vdW-DF2 value comes from single points in VASP on r²SCAN's structures and spins, at each charge within 0.5 eV of the lowest in r²SCAN. HSE06's and rev-vdW-DF2's formation energies haven't been checked against measurements. HSE06's value rests on elemental Ti and Y, and a hybrid is poorly suited to a metal with partly filled d bands.", "r²SCAN": {"program": "VASP, shifted towards our DFT code", "charge": -1, "energy_eV": 2.06}, "HSE06": {"program": "our DFT code", "charge": -1, "energy_eV": 1.88, "by_charge_with_fermi_level_at_valence_band_top_eV": {"+1": 2.32, "−1": 3.54}}, "rev-vdW-DF2": {"program": "VASP, shifted towards our DFT code", "charge": -1, "energy_eV": 1.89}, "agreement": {"on_the_sign": "they agree", "spread_eV": 0.18, "spread_as_percent_of_the_mean_size": 9}}, "explaining_quantities": {"about": "These are for the first supercell, and the charges that came out stable, except those whose energy is only an estimate. Each functional relaxes from the last one's structure, and stops once it's predicted to gain under 8 meV more (16 in r²SCAN, after its first step), so distances may be a few hundredths of an Å off its own minimum, or still the last one's. One k-point can split bonds that should be equal, by as much as 6% for a soft centre in a narrow gap, and so a splitting of that size doesn't show a real distortion. A guest's move off its site may be false too. Orbitals are Kohn–Sham ones at the supercell's one k-point, which misses the band edges, and count from that functional's own valence-band top with no correction for the cell's charge, so they aren't transition levels. The nearest atoms needn't all be bonded.", "host_band_edges_on_r²SCAN's_structure_with_the_mean_potentials_aligned": {"r²SCAN": {"valence_band_top_eV": 0.0, "conduction_band_bottom_eV": 2.24}, "HSE06": {"valence_band_top_eV": -0.7, "conduction_band_bottom_eV": 2.63}}, "r²SCAN": {"moments_and_shares": "within VASP's atomic spheres", "nearest_atoms_of_the_replaced_atom_Å": {"O": [1.95, 1.95, 1.95, 1.95, 1.95, 1.95]}, "by_charge": {"+1": {"nearest_atoms_Å": {"O": [2.12, 2.12, 2.13, 2.15, 2.16, 2.37]}, "guest_off_its_site_Å": 0.15, "largest_move_of_a_host_atom_Å": 1.04, "the_cell's_moment_μB": 0, "highest_filled_orbital": {"eV": -0.33, "percent_on_the_guest": 0}, "lowest_empty_orbital": {"eV": 2.73, "percent_on_the_guest": 2}}, "-1": {"nearest_atoms_Å": {"O": [2.13, 2.14, 2.14, 2.14, 2.15, 2.15]}, "guest_off_its_site_Å": 0.01, "largest_move_of_a_host_atom_Å": 0.42, "the_cell's_moment_μB": 0, "highest_filled_orbital": {"eV": -0.39, "percent_on_the_guest": 0}, "lowest_empty_orbital": {"eV": 2.75, "percent_on_the_guest": 1}}}}, "HSE06": {"moments_and_shares": "Hirshfeld's and Voronoi's, in our DFT code", "nearest_atoms_of_the_replaced_atom_Å": {"O": [1.95, 1.95, 1.95, 1.95, 1.95, 1.95]}, "by_charge": {"+1": {"nearest_atoms_Å": {"O": [2.12, 2.13, 2.13, 2.14, 2.16, 2.39]}, "guest_off_its_site_Å": 0.14, "largest_move_of_a_host_atom_Å": 1.03, "the_cell's_moment_μB": 0, "highest_filled_orbital": {"eV": -0.34, "percent_on_the_guest": 0}, "lowest_empty_orbital": {"eV": 3.91, "percent_on_the_guest": 1}}, "-1": {"nearest_atoms_Å": {"O": [2.14, 2.14, 2.14, 2.14, 2.15, 2.15]}, "guest_off_its_site_Å": 0.01, "largest_move_of_a_host_atom_Å": 0.39, "the_cell's_moment_μB": 0, "highest_filled_orbital": {"eV": -0.41, "percent_on_the_guest": 0}, "lowest_empty_orbital": {"eV": 3.9, "percent_on_the_guest": 1}}}}, "DD-RSH-CAM": {"moments_and_shares": "Hirshfeld's and Voronoi's, in our DFT code", "nearest_atoms_of_the_replaced_atom_Å": {"O": [1.95, 1.95, 1.95, 1.95, 1.95, 1.95]}, "by_charge": {"+1": {"nearest_atoms_Å": {"O": [2.13, 2.13, 2.13, 2.13, 2.16, 2.43]}, "guest_off_its_site_Å": 0.1, "largest_move_of_a_host_atom_Å": 1.01, "the_cell's_moment_μB": 0, "highest_filled_orbital": {"eV": -0.35, "percent_on_the_guest": 0}, "lowest_empty_orbital": {"eV": 4.86, "percent_on_the_guest": 1}}, "-1": {"nearest_atoms_Å": {"O": [2.13, 2.14, 2.14, 2.14, 2.15, 2.15]}, "guest_off_its_site_Å": 0.01, "largest_move_of_a_host_atom_Å": 0.36, "the_cell's_moment_μB": 0, "highest_filled_orbital": {"eV": -0.39, "percent_on_the_guest": 0}, "lowest_empty_orbital": {"eV": 4.86, "percent_on_the_guest": 1}}}}}, "structure": {"host": {"relaxed_in": "r²SCAN", "relaxed_by": "our DFT code", "cell": {"a": 3.907}, "sites": [["Sr", "1a", 0, 0, 0], ["Ti", "1b", 0.5, 0.5, 0.5], ["O", "3c", 0, 0.5, 0.5]], "starting_structure": "a measured one from the Crystallography Open Database"}, "defect_in_r²SCAN": {"supercell_vectors_Å": [[3.907, 7.813, 3.907], [3.907, 3.907, -7.813], [-3.907, 7.813, -3.907]], "the_16_nearest_atoms_from_the_guest_by_charge_Å": {"+1": [["O", 0.08, -2.12, 0.16], ["O", 0.0, 2.09, -0.37], ["O", 0.44, 0.18, 2.08], ["O", 2.14, 0.0, -0.28], ["O", -0.18, -0.22, -2.14], ["O", -2.19, -0.06, 0.89], ["Sr", 2.04, -1.97, 1.91], ["Sr", -1.83, 2.1, 2.04], ["Sr", -1.77, -2.19, 2.03], ["Sr", 2.05, -1.95, -2.04], ["Sr", 2.15, 1.98, 1.92], ["Sr", -1.82, 2.06, -2.17], ["Sr", -1.88, -2.09, -2.1], ["Sr", 2.12, 1.94, -2.03], ["O", -3.43, -0.19, 1.75], ["Ti", 0.16, -0.01, 3.88]], "-1": [["O", -2.1, 0.06, 0.32], ["O", -0.05, -2.11, 0.33], ["O", 0.07, 2.11, -0.3], ["O", 2.11, -0.05, -0.32], ["O", -0.27, -0.27, -2.11], ["O", 0.27, 0.28, 2.11], ["Sr", 1.97, -1.98, 1.99], ["Sr", -1.97, 1.99, -1.99], ["Sr", -1.97, 1.99, 1.99], ["Sr", -1.99, -1.97, 2.0], ["Sr", 1.98, -1.99, -2.0], ["Sr", 1.99, 1.99, -2.0], ["Sr", 2.02, 2.02, 1.96], ["Sr", -2.03, -2.02, -1.98], ["Ti", -3.92, 0.0, -0.01], ["Ti", 0.02, 0.02, 3.92]]}}}, "notes": {"on all the methods": ["The perfect crystal gains by a distortion that a defect or a carrier set off in another calculation, so it is probably unstable at 0 K. These numbers count from the undistorted form, and a state whose cell has taken up that distortion comes out too low.", "Charges from +1 to −1 were calculated, in a supercell of 60 atoms whose images lie 9.6 Å apart. There, at one mean-value k-point, away from Γ, VASP relaxed 35 defect structures with PBEsol, and then, with r²SCAN, the best at each charge that the defect held. A relaxation stops, often at its first step in the second functional, once it is predicted to gain under 4 meV more in the first or 8 meV in the second (16 after its first step), and that gain is counted. One that runs out of steps may have up to 50 meV left. The size correction (after Kumagai and Oba) uses a static permittivity taken as over 200. In our DFT code's perturbation theory with r²SCAN a polar vibration is imaginary, at 91i cm⁻¹, so the crystal has no static permittivity of its own, and that vibration is taken as real and very soft. Of the structures in PBEsol, 16 began from random distortions, at charges of +1 and −1, and twelve of these came to no usable end. Where PBEsol left other forms near the best there, the lowest few were relaxed in r²SCAN too. Last, at +1, seven in PBEsol began with two of the host's O atoms joined, which led to a lower state at a charge of +1. That stage, with its finds carried to nearby charges, lowered the first supercell's own state by 0.95 eV at +1.", "The search didn't go past a charge of +1, at which two O are bonded to each other. Such a state can often take a further hole, so a higher charge may be stable.", "This Y has no valence electron left to give once the defect's charge is −1, so at +1 the further holes are on the host's atoms.", "Only the nearest neighbours are listed, so longer bonds may be left out.", "Every value leaves out spin–orbit coupling, which in r²SCAN narrows the host's gap by 0.02 eV (1%).", "The host was relaxed with its symmetry kept. On a coarser k-mesh that both codes took, VASP's gap with the supercell's PAW files differs from our DFT code's in HSE06 by −0.077 eV (−2.3%), and in DD-RSH-CAM by −0.089 eV (−2.1%). The conduction-band bottom is set by our DFT code's gap, so depths below it from VASP's cells would change by as much against VASP's own.", "DD-RSH-CAM's share of exact exchange comes from the electronic permittivity in r²SCAN, and wasn't made self-consistent. Fitted to the screening in the random-phase approximation on r²SCAN's bands, its inverse range is 1.43 Å⁻¹.", "The search can still miss a lower structure. In 91 settled defects of a random sample, twelve further random starting structures at each charge that they held lowered the least energy at some Fermi level by over 0.1 eV in 11, in r²SCAN's first supercell. The median of those falls was 0.4 eV (17% of the gap), and the largest 1.9 eV. Counting unstable charges too, 27 of 424 states fell by over 0.1 eV. This record's values include no such further random structures.", "To scale any error here, 0.1 eV is 3% of this crystal's gap in HSE06. The tests and other runs of ours that the methods' notes cite mostly used earlier builds of the programs."], "on r²SCAN": ["Aligned by the mean electrostatic potential, HSE06's valence-band top lies 0.70 eV below r²SCAN's, and its conduction-band bottom 0.39 eV above r²SCAN's, whose gap is 2.24 eV with the supercell's settings. Unless it is said below, a deep level stays put while those edges move, so its depth changes by that edge's shift.", "With r²SCAN, VASP also relaxed the states that are stable or nearly so in a larger supercell, of 130 atoms whose images lie 12.4 Å apart, and corrected them likewise. That changed their energies by −0.19 eV at +1, −0.17 eV at 0 with the hole trapped and −0.13 eV at −1. The results include those changes, while the structures and the relaxation that follows a capture are the first cell's. Any other charge takes the change of the nearest one that was repeated without a trapped carrier. Counting from the valence-band top, the first cell alone gave (+1/−1) at 0.47 eV. A still larger cell might move the formation energy by up to as much again, either way.", "The level (+1/−1) takes more than one electron at once (negative U), and there the charge 0 lies 0.13 eV higher with its hole self-trapped (and its self-interaction taken out).", "At a charge of −1, it has 6 O at 2.14 Å, where Ti had 6 O at 1.95 Å. At a charge of +1, it has 6 O at 2.12 to 2.37 Å, where Ti had 6 O at 1.95 Å, and one O atom has moved 1.0 Å off its site, and two O have formed a bond of 1.51 Å.", "The following capture's numbers are only for information, and aren't settled, since one of its two states is never stable. At a charge of 0 the defect can capture an electron from the conduction-band bottom, which frees 2.96 eV. The atoms then move, by 2.6 amu^½ Å in mass-weighted distance, and give 1.20 eV to phonons, so the emission peaks at 1.76 eV. Of that relaxation, 0.36 eV is the correction for the cell's size, mostly for the ions' polarisation beyond it. The motion and its forces are only those within the cell. By the forces that set off that motion, the phonons' mean energy is 61 meV, and so the Huang–Rhys factor is 20. That makes the band 0.63 eV wide at half its height in the cold, and 0.70 eV at 300 K. The two states' parabolas cross 0.65 eV up, which is the classical barrier to capture without light. Any error in HSE06's gap passes into these energies. This capture is at the level (0/−1), 0.37 eV above the valence-band top and 2.96 eV below the conduction-band bottom. That isn't among the levels above, since the state at a charge of 0 misses being stable by 0.13 eV where it comes nearest. In that state the hole traps itself. It is shared by two O, which close from 2.63 to 2.33 Å and hold 51% and 24% of its orbital.", "With the Fermi level at the valence-band top, the formation energy is 2.52 eV at a charge of 0. By these runs that charge is never stable.", "O₂ is taken as no richer than at 1000 K and 1 bar, and all else is at 0 K. With the Fermi level less than 0.44 eV below the conduction-band bottom its energy is below zero, so it would form until it had pushed the Fermi level back.", "Where Y has a partly filled d shell, its levels are less sure, since r²SCAN misplaces such a shell. In such a compound of Ti, HSE06's gap may be too wide as well as too narrow, and the levels' depths err with it. The edges' error also passes into the formation energies of charged states, and of those with a shallow or localised carrier.", "The chemical potentials rest on energies at 0 K in r²SCAN, by our DFT code, of the elements, the host and any competing phases, each relaxed within its symmetry and searched for lower magnetic states in small cells. Those phases were picked from lists of known and predicted crystals by earlier calculations and learned potentials' estimates, so one may have been missed. Unmeasured cells that seem to be only the host with a little of the guest weren't counted.", "Between the charges +1 and −1 this Y's Bader charge changes by only 0.02 e, so the carriers that make that difference probably lie mostly on the host's atoms."], "on HSE06": ["Our DFT code then relaxed the perfect cell and three of the defect's structures in HSE06, on the same lattice. The perfect cell's atoms hardly moved. The valence-band top is the perfect cell's highest level, moved by HSE06's step from its k-point to the true top, and the gap of 3.3 eV is HSE06's by our DFT code.", "At each structure's end our DFT code searched for a lower electronic state, with the net spin free. The atoms were held in that search, so it can miss a state that is lower only once they have moved. For the states that count it found none more than 0.03 eV lower.", "With r²SCAN, VASP also relaxed the states that are stable or nearly so in a larger supercell, of 130 atoms whose images lie 12.4 Å apart, and corrected them likewise. That changed their energies by −0.19 eV at +1, −0.17 eV at 0 and −0.13 eV at −1. HSE06 wasn't run in that cell, and its energies at those charges are given the same changes. Any other charge takes the change of the nearest one that was repeated without a trapped carrier. Where its own hole is spread and not trapped, that state takes the change of the one without it.", "As the Fermi level rises through the gap, the defect's charge goes from +1 to −1. (+1/−1) lies 0.61 eV above the valence-band top and 2.72 eV below the conduction-band bottom. It takes more than one electron at once (negative U), and there the charge 0 lies 0.32 eV higher.", "Counting from the valence-band top, the study from r²SCAN's energies, in the same gap, has (+1/−1) at 0.51 eV.", "At a charge of −1, it has 6 O at 2.14 Å, where Ti had 6 O at 1.95 Å. At a charge of +1, it has 6 O at 2.12 to 2.39 Å, where Ti had 6 O at 1.95 Å, and one O atom has moved 1.0 Å off its site, and two O have formed a bond of 1.46 Å.", "The defect's own relaxation in HSE06 gained 0.10 eV at +1, 0.05 eV at 0 and 0.04 eV at −1.", "The following capture's numbers are only for information, and aren't settled, since one of its two states isn't counted as stable. At a charge of 0 the defect can capture an electron from the conduction-band bottom, which frees 3.04 eV. The atoms then move, by 2.8 amu^½ Å in mass-weighted distance, and give 1.35 eV to phonons, so the emission peaks at 1.69 eV. Of that relaxation, 0.31 eV is the correction for the cell's size, mostly for the ions' polarisation beyond it. The motion and its forces are only those within the cell. By the forces that set off that motion, the phonons' mean energy is 61 meV, and so the Huang–Rhys factor is 22. That makes the band 0.68 eV wide at half its height in the cold, and 0.74 eV at 300 K. The two states' parabolas cross 0.53 eV up, which is the classical barrier to capture without light. Any error in HSE06's gap passes into these energies. This capture is at the level (0/−1), 0.29 eV above the valence-band top and 3.04 eV below the conduction-band bottom. That isn't among the levels above, since the state at a charge of 0 misses being stable by 0.32 eV where it comes nearest. In that state, with one unpaired electron and 60% of the atoms' spin on one O, it has 6 O at 2.13 to 2.19 Å, where Ti had 6 O at 1.95 Å.", "In such a compound of Ti, HSE06's gap may be too wide as well as too narrow, and the levels' depths err with it."], "on DD-RSH-CAM": ["Our DFT code then relaxed the perfect cell and three of the defect's structures in DD-RSH-CAM, on the same lattice. The perfect cell's atoms hardly moved. The valence-band top is the perfect cell's highest level, moved by DD-RSH-CAM's step from its k-point to the true top, and the gap of 4.3 eV is DD-RSH-CAM's by our DFT code. DD-RSH-CAM's share of exact exchange falls from 100% at short range to 18% at long range, which is the inverse of the crystal's electronic permittivity, and is half way between at 0.3 Å. Where a band edge is made of d levels whose shell isn't full, DD-RSH-CAM's gap can be far too wide: by 1 to 3 eV in the monoxides from MnO to NiO (Liu et al., 2020, J. Phys.: Condens. Matter 32, 015502). In our tests it is 0.7 eV too wide in TiO₂, whose shell is empty, and in LiCoO₂, whose cobalt has no moment, it is 6.5 eV where HSE06 gives 4.2.", "At each structure's end our DFT code searched for a lower electronic state, with the net spin free. The atoms were held in that search, so it can miss a state that is lower only once they have moved. For the states that count it found none more than 0.03 eV lower.", "With r²SCAN, VASP also relaxed the states that are stable or nearly so in a larger supercell, of 130 atoms whose images lie 12.4 Å apart, and corrected them likewise. That changed their energies by −0.19 eV at +1, −0.17 eV at 0 and −0.13 eV at −1. DD-RSH-CAM wasn't run in that cell, and its energies at those charges are given the same changes. Any other charge takes the change of the nearest one that was repeated without a trapped carrier. Where its own hole is spread and not trapped, that state takes the change of the one without it.", "As the Fermi level rises through the gap, the defect's charge goes from +1 to −1. (+1/−1) lies 1.11 eV above the valence-band top and 3.15 eV below the conduction-band bottom. It takes more than one electron at once (negative U), and there the charge 0 lies 0.18 eV higher.", "Counting from the valence-band top, the study from r²SCAN's energies, in HSE06's gap of 3.3 eV, has (+1/−1) at 0.51 eV. That puts (+1/−1) 2.83 eV below HSE06's conduction-band bottom.", "At a charge of −1, it has 6 O at 2.14 Å, where Ti had 6 O at 1.95 Å. At a charge of +1, it has 6 O at 2.13 to 2.43 Å, where Ti had 6 O at 1.95 Å, and one O atom has moved 1.0 Å off its site, and two O have formed a bond of 1.45 Å.", "The defect's own relaxation in DD-RSH-CAM gained 0.18 eV at +1, 0.13 eV at 0 and 0.10 eV at −1.", "The following capture's numbers are only for information, and aren't settled, since one of its two states isn't counted as stable. At a charge of 0 the defect can capture an electron from the conduction-band bottom, which frees 3.34 eV. The atoms then move, by 2.7 amu^½ Å in mass-weighted distance, and give 1.38 eV to phonons, so the emission peaks at 1.96 eV. Of that relaxation, 0.29 eV is the correction for the cell's size, mostly for the ions' polarisation beyond it. The motion and its forces are only those within the cell. By the forces that set off that motion, the phonons' mean energy is 61 meV, and so the Huang–Rhys factor is 23. That makes the band 0.69 eV wide at half its height in the cold, and 0.75 eV at 300 K. The two states' parabolas cross 0.69 eV up, which is the classical barrier to capture without light. Any error in DD-RSH-CAM's gap passes into these energies. This capture is at the level (0/−1), 0.93 eV above the valence-band top and 3.34 eV below the conduction-band bottom. That isn't among the levels above, since the state at a charge of 0 misses being stable by 0.18 eV where it comes nearest. In that state, with one unpaired electron and 69% of the atoms' spin on one O, it has 6 O at 2.14 to 2.19 Å, where Ti had 6 O at 1.95 Å.", "At a charge of +1, some of the holes are in a bond between the host's own O atoms. In DD-RSH-CAM the lowest such bond that we found in the perfect crystal, calculated likewise, has its own level (+2/0) 1.04 eV above the valence-band top. The defect's state in DD-RSH-CAM lies only 0.14 eV lower than it would with such holes in such bonds far away, so the level (+1/−1) is nearly the host's own."]}, "run_times": ["HSE06 single point, with a search for lower states, in our DFT code, 2 runs (60 atoms): 207 to 245 s each on 8 vCPUs (AMD EPYC, Intel Xeon).", "HSE06 relaxation, with a search for lower states, in our DFT code, 4 runs (60 atoms): 83 to 930 s each on 8 vCPUs (AMD EPYC, Intel Xeon).", "HSE06 band edges of the host in our DFT code (5 atoms): 6 s on 16 vCPUs (AMD EPYC).", "DD-RSH-CAM single point, with a search for lower states, in our DFT code, 2 runs (60 atoms): 165 to 386 s each on 8 vCPUs (AMD EPYC, Intel Xeon).", "DD-RSH-CAM relaxation, with a search for lower states, in our DFT code, 4 runs (60 atoms): 120 to 1,708 s each on 8 vCPUs (AMD EPYC, Intel Xeon).", "DD-RSH-CAM band edges of the host in our DFT code (5 atoms): 7 s on 16 vCPUs (AMD EPYC).", "HSE06 single point of a reference in our DFT code, 2 runs (2 atoms): 32 to 37 s each on 8 vCPUs (AMD EPYC).", "r²SCAN single point, with a search for lower states, in our DFT code, 3 runs (60 atoms): 43 to 58 s each on 8 vCPUs (AMD EPYC, Intel Xeon).", "r²SCAN single point of a reference in our DFT code, 2 runs (2 atoms): 6 to 11 s each on 8 vCPUs (AMD EPYC, Intel Xeon)."]}